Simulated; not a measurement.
{"formula": "Rb3NaTiO4", "space_group": "P2_1/c", "property": "electric field gradients and quadrupole couplings", "method": {"name": "r²SCAN", "program": "dft", "known_error": "In our tests on 74 crystals, 83 quadrupole couplings of various elements lay typically 10% from the measured ones, and within 25% four times in five, though small ones can be far off."}, "notes": ["The gradients are for atoms at rest. Vzz is the tensor's principal value of largest size. A coupling is the size of eQVzz/h, for the isotope's tabulated quadrupole moment Q (Stone, IAEA, INDC(NDS)-0833, 2021). A site's number counts its element's sites in the structure's order.", "The remaining notes are on the crystal's structure and ground state.", "In a wide-gap oxide of Ti, V, Nb, Ta, Mo or W, the gap in r²SCAN is typically 0 to 15% below the measured edge of absorption, by our tests."], "caution": "Some of these results are doubtful; see the notes after them.", "values": {"sites": {"Rb1": {"Vzz_1e21_V_per_m2": 9.08, "asymmetry": 0.38, "isotope": "87Rb", "quadrupole_coupling_size_MHz": 29.3, "highest_NQR_line_MHz": 15.0}, "Rb2": {"Vzz_1e21_V_per_m2": -7.33, "asymmetry": 0.54, "isotope": "87Rb", "quadrupole_coupling_size_MHz": 23.6, "highest_NQR_line_MHz": 12.4}, "Rb3": {"Vzz_1e21_V_per_m2": 10.4, "asymmetry": 0.26, "isotope": "87Rb", "quadrupole_coupling_size_MHz": 33.6, "highest_NQR_line_MHz": 17.0}, "Na": {"Vzz_1e21_V_per_m2": 0.63, "asymmetry": 0.96, "Vzz_axis": "at 89° to its shortest bond (to O)", "isotope": "23Na", "quadrupole_coupling_size_MHz": 1.58, "highest_NQR_line_MHz": 0.905}, "Ti": {"Vzz_1e21_V_per_m2": 1.15, "asymmetry": 0.68, "isotope": "49Ti", "quadrupole_coupling_size_MHz": 6.84, "highest_NQR_line_MHz": 1.39}, "O1": {"Vzz_1e21_V_per_m2": -0.83, "asymmetry": 0.67, "isotope": "17O", "quadrupole_coupling_size_MHz": 0.515, "highest_NQR_line_MHz": 0.144}, "O2": {"Vzz_1e21_V_per_m2": -0.42, "asymmetry": 0.9, "isotope": "17O", "quadrupole_coupling_size_MHz": 0.262, "highest_NQR_line_MHz": 0.07}, "O3": {"Vzz_1e21_V_per_m2": -0.73, "asymmetry": 0.84, "isotope": "17O", "quadrupole_coupling_size_MHz": 0.449, "highest_NQR_line_MHz": 0.122}, "O4": {"Vzz_1e21_V_per_m2": 0.42, "asymmetry": 0.52, "isotope": "17O", "quadrupole_coupling_size_MHz": 0.258, "highest_NQR_line_MHz": 0.074}}}, "structure": {"cell": {"a": 10.734, "b": 6.391, "c": 10.872, "beta": 112.67}, "sites": [["Rb", "4e", 0.0359, 0.1552, 0.168], ["Rb", "4e", 0.3187, 0.6227, 0.8921], ["Rb", "4e", 0.4587, 0.1188, 0.8121], ["Na", "4e", 0.1273, 0.6114, 0.1079], ["Ti", "4e", 0.241, 0.137, 0.9846], ["O", "4e", 0.1117, 0.1596, 0.4601], ["O", "4e", 0.2088, 0.0232, 0.8212], ["O", "4e", 0.2326, 0.5732, 0.5968], ["O", "4e", 0.4098, 0.249, 0.546]], "relaxed_in": "r²SCAN", "starting_structure": "a calculated one from the Materials Project"}, "ground_state": {"method": "r²SCAN", "program": "dft", "energy_above_hull_meV_per_atom": 0, "magnetic_order": "none"}, "notes_on_the_results": {"notes": ["Where the asymmetry is near 1, Vzz's sign and axis say little."]}, "run_times": {"this_property": ["r²SCAN single point with electric field gradients (36 atoms, 60 k-points): 25 s on 16 vCPUs (AMD EPYC)."]}}